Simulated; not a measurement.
{"formula": "Mg5TiPt6", "space_group": "Immm", "property": "electric field gradients and quadrupole couplings", "method": {"name": "r²SCAN", "program": "dft", "known_error": "These runs use's own PAW data, which differ from the ground state's."}, "notes": ["The gradients are for atoms at rest. Vzz is the tensor's principal value of largest size. A coupling is the size of eQVzz/h, for the isotope's tabulated quadrupole moment Q (Stone, IAEA, INDC(NDS)-0833, 2021). A site's number counts its element's sites in the structure's order.", "Spin–orbit coupling is left out, which can move the gradients at and beside Pt. In our tests it moved some heavy elements' by next to nothing, and Bi's in Bi₂Se₃ by over half."], "caution": "Some of these results are doubtful; see the notes after them.", "values": {"sites": {"Mg1": {"Vzz_1e21_V_per_m2": -0.75, "asymmetry": 0.5, "isotope": "25Mg", "quadrupole_coupling_size_MHz": 3.59, "highest_NQR_line_MHz": 1.03}, "Mg2": {"Vzz_1e21_V_per_m2": -0.38, "asymmetry": 0.55, "isotope": "25Mg", "quadrupole_coupling_size_MHz": 1.83, "highest_NQR_line_MHz": 0.523}, "Mg3": {"Vzz_1e21_V_per_m2": -0.45, "asymmetry": 0.59, "isotope": "25Mg", "quadrupole_coupling_size_MHz": 2.14, "highest_NQR_line_MHz": 0.607}, "Ti": {"Vzz_1e21_V_per_m2": -1.53, "asymmetry": 0.93, "isotope": "49Ti", "quadrupole_coupling_size_MHz": 9.13, "highest_NQR_line_MHz": 1.78}, "Pt1": {"Vzz_1e21_V_per_m2": 10.2, "asymmetry": 0.14, "Vzz_axis": "along b"}, "Pt2": {"Vzz_1e21_V_per_m2": 16.1, "asymmetry": 0.05, "Vzz_axis": "at 42° to its shortest bond (to Ti)"}}}, "structure": {"cell": {"a": 4.208, "b": 7.075, "c": 12.505}, "sites": [["Mg", "2a", 0, 0, 0], ["Mg", "4i", 0, 0, 0.3272], ["Mg", "4j", 0.5, 0, 0.1619], ["Ti", "2d", 0.5, 0, 0.5], ["Pt", "4h", 0, 0.2333, 0.5], ["Pt", "8l", 0, 0.2586, 0.1647]], "relaxed_in": "r²SCAN", "starting_structure": "a calculated one from the Alexandria database"}, "ground_state": {"method": "r²SCAN", "program": "dft", "energy_above_hull_meV_per_atom": 3, "magnetic_order": "none"}, "notes_on_the_results": {"notes": ["By Löwdin's projections in the DFT code, Pt1's d orbitals hold 9.22 electrons, and dxy + dx²−y² − (dxz + dyz)/2 − dz² is −0.08, with z along the axis of Vzz; Pt2's d orbitals hold 9.31 electrons, and dxy + dx²−y² − (dxz + dyz)/2 − dz² is −0.05, with z along the axis of Vzz. These counts move charge from anions to cations, so they compare only between sites with like neighbours, and to about 0.03 electron. A positive imbalance makes Vzz more positive, but uneven p orbitals, which aren't counted, often outweigh it.", "The gradient at Pt1 and Pt2 is what is left of large parts that cancel.", "At Mg1, Mg2, Mg3 and Ti, a coarser mesh of k-points may change the gradient by up to a quarter, or by 0.04 × 10²¹ V/m² where it is small.", "We haven't compared a gradient at Pt1 and Pt2 with measurement, so the known error doesn't cover it.", "Where the asymmetry is near 1, Vzz's sign and axis say little."]}, "run_times": {"this_property": ["r²SCAN single point with electric field gradients (12 atoms, 1,080 k-points): 1.8 min on 4 vCPUs (Intel Xeon).", "r²SCAN single point with electric field gradients on a coarser k-mesh as a check (12 atoms, 480 k-points): 78 s on 4 vCPUs (Intel Xeon).", "r²SCAN single point (12 atoms, 480 k-points): 41 s on 4 vCPUs (AMD EPYC).", "Together these used 15 vCPU-minutes."]}}